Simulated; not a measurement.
{"material": "amorphous SiO₂/largely crystalline HfO₂ with an oxide layer of 75% Ti and 25% Mo", "family": "dipole layers between amorphous silica and largely crystalline hafnia", "design": {"dopant": "Ti", "codopant": "Mo", "share": 25}, "added_cations_1e14_per_cm2": {"Mo": 1.81, "Ti": 5.44}, "method": "Learned potentials made this structure. NEP89 quenched the two films, and PET-MAD relaxed them, and then, with every mass set to 25 u, melted the middle of the stack at 5000 K, held it at 3200 K for 4.5 ps, cooled it to 1400 K in 9 ps and then to 100 K, and relaxed it. r²SCAN at 500 eV (PAW, Γ point, dipole correction) then relaxed it for up to 12 steps, towards 0.12 eV/Å. Atoms tagged 0 stayed where the potentials put them, and those tagged 2 moved as one body. The undoped stacks' and crystalline oxides' values were calculated beforehand in the DFT code, with the same PAW files. A threshold shift is the vacuum step of a blank, which is the same stack with a layer of HfO₂, less this stack's.", "check_against_measurements": "This method missed its check: for six elements, differences between mean shifts were 0.32 V off, where 0.25 was allowed and predicting no change gives 0.44. That supports a large change's direction, and not its size. The other quantities are unchecked. No measured shift was compared for Mo. Measured with Ti alone, in other stacks: about +0.25 V for 1 nm of its oxide (Maeng et al., Applied Physics Letters 96, 082905, 2010).", "limits": "There is no silicon channel, gate metal or fixed charge, and the layer was put at the interface by hand. The potentials have no explicit long-range electrostatics. PET-MAD's energies favour large dipoles more than r²SCAN's do, so it probably exaggerates differences between layers. The slab's free faces can set its gap. The melt's height is fixed by an assumed volume for each oxide, which the added thickness mostly repeats.", "note": "This is one small glass. Its step scatters from glass to glass by 0.6 to 1.2 V, depending on the layer, so only the mean of many is a prediction. A state's shares are as the DFT code divides it among the atoms, and another division would give other shares.", "zero_of_the_shifts": "The blank only adds HfO₂ to HfO₂, which should shift nothing, yet its vacuum step lies 0.26 ± 0.05 V from that of the stack with no layer, for an unknown cause. So the zero of these shifts is unsure by about that much, and those from the blank were mostly more negative than the measured ones. This layer's mean shift is negative from the blank and positive from the stack with no layer, so the calculation doesn't show which way it moves a threshold.", "threshold_shift_of_all_cells_V": {"mean": -0.128, "standard_error": 0.061, "cells": 125, "mean_from_the_stack_with_no_layer": 0.131}, "r2SCAN": {"vacuum_step_hafnia_less_silica_eV": -1.769, "slab_gap_eV": 2.612, "highest_filled_state_shares": {"O": 0.94, "Si": 0.02, "Hf": 0.01, "Ti": 0.03, "Mo": 0.0}, "lowest_empty_state_shares": {"O": 0.35, "Si": 0.01, "Hf": 0.01, "Ti": 0.13, "Mo": 0.5}, "threshold_shift_V": 0.125, "largest_force_left_eV_per_angstrom": 0.492, "dopants": {"Mo": {"effective_coordination_number": 4.34, "oxygen_bond_angstrom": 1.809, "share_of_its_oxygens_on_Si": 0.22, "share_of_its_oxygens_on_Hf": 0.33}, "Ti": {"effective_coordination_number": 4.43, "oxygen_bond_angstrom": 1.889, "share_of_its_oxygens_on_Si": 0.24, "share_of_its_oxygens_on_Hf": 0.6}}, "Si_O_Si_bridges": 42, "oxygens_on_one_Si": 12, "O_O_bonds": 0}, "structure_from_the_learned_potentials": {"cell_angstrom": [10.5, 10.5, 30.0], "elements": "O O O O O O Si Si Si O O O Si O Si Si Si Si O O O O O Si O O O Si O O Si O O O Si O O O Si O O Si O O O O O Si Si O Si O O O O O Si O O Si O Si O Si Si Si O O Si O O O O Hf Hf O Hf Hf O O Hf O O O Hf O O O O O O O Hf O Hf O O O O O Hf Hf O O O Hf Hf Hf O Hf O Hf O O O Hf O Hf O O O O O Hf O O O O O Hf O O Hf O Hf O O O Hf O O Hf Hf O O Ti O Ti Ti O Ti O O O O O O Ti Mo O O Ti O O O O Mo O O O", "tags": "11001100000011010001100001110101101101101100000100001011100001010101011112222112122221212122212121222122211211112112121221211112221211111111221211111111111111111111111111", "positions_angstrom": [[9.449, 5.422, 17.172], [3.659, 5.293, 10.711], [2.245, 6.961, 6.269], [9.739, 0.756, 5.482], [1.024, 1.29, 11.368], [7.27, 10.373, 10.385], [4.377, 3.445, 7.05], [8.325, 4.834, 6.831], [2.793, 5.748, 7.198], [3.972, 4.904, 6.418], [1.731, 2.239, 9.121], [9.006, 8.667, 5.81], [2.53, 9.964, 13.55], [7.103, 10.275, 13.165], [6.05, 4.673, 9.059], [7.813, 0.426, 11.823], [5.438, 9.182, 6.887], [8.047, 7.608, 6.607], [8.058, 1.578, 7.253], [2.464, 3.396, 11.764], [3.845, 7.919, 10.578], [2.16, 9.079, 8.02], [0.265, 2.458, 7.059], [9.608, 6.411, 8.842], [4.755, 3.789, 8.611], [6.553, 3.698, 10.263], [6.707, 5.352, 14.993], [0.393, 10.328, 11.508], [3.973, 8.956, 6.211], [9.56, 4.933, 12.92], [6.451, 1.424, 7.131], [7.596, 2.031, 11.921], [1.992, 1.359, 20.752], [10.213, 9.863, 7.69], [10.352, 5.107, 11.509], [0.123, 3.704, 10.707], [1.187, 9.284, 5.612], [5.729, 6.182, 9.548], [2.767, 5.029, 12.015], [9.506, 5.06, 7.944], [9.525, 6.035, 10.425], [0.461, 6.028, 17.142], [5.422, 9.258, 8.53], [1.712, 4.614, 7.669], [3.032, 2.526, 6.937], [6.487, 8.022, 6.48], [5.645, 2.652, 6.419], [4.17, 6.532, 9.86], [9.346, 2.083, 6.393], [3.34, 6.514, 8.51], [2.411, 8.58, 6.484], [6.914, 4.845, 7.678], [0.348, 0.718, 14.852], [8.411, 7.38, 8.216], [0.54, 9.486, 10.141], [9.345, 10.477, 11.912], [1.396, 2.683, 10.703], [0.404, 7.352, 8.613], [8.251, 6.157, 5.894], [1.647, 2.975, 7.691], [6.047, 0.08, 6.327], [4.584, 9.008, 11.489], [5.942, 1.275, 8.664], [6.495, 3.225, 11.823], [10.173, 9.781, 6.069], [5.87, 10.449, 9.558], [8.738, 3.546, 5.909], [4.72, 10.422, 10.69], [0.667, 8.96, 8.633], [5.231, 2.748, 12.766], [3.812, 9.321, 12.822], [2.538, 9.264, 14.969], [0.367, 1.186, 18.907], [1.971, 4.249, 22.985], [8.968, 4.243, 22.991], [0.219, 0.108, 22.694], [0.224, 6.832, 24.087], [3.658, 7.65, 20.362], [5.371, 9.578, 17.653], [7.222, 5.358, 22.706], [1.947, 10.368, 19.283], [7.222, 0.109, 22.7], [5.473, 5.689, 24.518], [0.203, 2.829, 22.502], [3.72, 1.58, 24.086], [8.847, 6.583, 20.111], [1.969, 0.44, 24.503], [8.902, 9.142, 20.861], [5.468, 2.877, 24.471], [3.694, 6.107, 18.999], [1.979, 8.132, 24.45], [3.738, 8.082, 22.498], [0.215, 1.581, 24.086], [8.107, 7.308, 13.306], [3.729, 6.834, 24.086], [4.792, 4.578, 16.927], [8.975, 8.13, 24.464], [0.849, 7.323, 16.29], [1.975, 5.693, 24.509], [1.962, 2.879, 24.452], [5.474, 9.494, 22.982], [9.06, 0.06, 19.083], [8.971, 0.434, 24.511], [3.724, 0.109, 22.692], [5.479, 8.131, 24.461], [7.233, 2.651, 20.37], [1.995, 5.068, 19.281], [5.474, 4.244, 22.994], [1.982, 9.131, 20.906], [3.727, 2.412, 20.443], [2.01, 3.863, 20.91], [5.472, 5.194, 18.831], [5.466, 0.434, 24.509], [5.525, 1.446, 20.745], [3.019, 8.62, 18.666], [7.218, 1.58, 24.093], [7.129, 1.098, 18.91], [8.97, 9.494, 22.984], [3.31, 3.922, 14.908], [8.977, 5.687, 24.515], [3.728, 2.83, 22.505], [7.725, 8.995, 18.596], [3.726, 5.356, 22.701], [0.184, 7.782, 20.395], [8.972, 1.441, 20.583], [5.425, 3.949, 20.585], [3.355, 3.459, 18.727], [8.962, 2.878, 24.469], [7.216, 2.827, 22.508], [1.972, 9.498, 22.978], [0.499, 6.481, 18.765], [0.22, 5.355, 22.7], [2.552, 8.295, 16.624], [1.48, 2.485, 16.659], [0.237, 2.519, 20.467], [7.407, 4.154, 18.845], [8.932, 3.957, 20.86], [5.522, 9.247, 20.576], [4.656, 5.66, 15.014], [5.567, 6.674, 20.531], [0.218, 8.08, 22.501], [7.226, 6.834, 24.093], [7.215, 7.822, 20.302], [7.228, 8.079, 22.503], [1.304, 5.748, 11.877], [3.977, 2.358, 14.123], [1.76, 5.033, 17.168], [9.074, 5.0, 19.033], [5.548, 0.142, 19.281], [1.936, 6.601, 20.747], [6.614, 8.43, 17.216], [1.218, 9.602, 12.682], [4.23, 1.946, 15.923], [6.045, 8.408, 11.878], [0.14, 3.95, 19.062], [3.628, 5.616, 13.238], [3.826, 0.794, 19.048], [7.92, 5.437, 13.659], [6.796, 8.458, 13.659], [9.304, 0.636, 17.074], [5.424, 7.504, 14.128], [3.331, 3.322, 16.729], [4.024, 7.081, 16.202], [7.186, 8.81, 15.468], [1.713, 10.251, 17.152], [2.854, 1.069, 13.655], [0.51, 0.98, 16.5], [6.51, 6.827, 18.164], [6.921, 4.654, 12.474], [0.164, 9.189, 19.025]]}, "structure_after_r2SCAN": {"cell_angstrom": [10.5, 10.5, 30.0], "elements": "O O O O O O Si Si Si O O O Si O Si Si Si Si O O O O O Si O O O Si O O Si O O O Si O O O Si O O Si O O O O O Si Si O Si O O O O O Si O O Si O Si O Si Si Si O O Si O O O O Hf Hf O Hf Hf O O Hf O O O Hf O O O O O O O Hf O Hf O O O O O Hf Hf O O O Hf Hf Hf O Hf O Hf O O O Hf O Hf O O O O O Hf O O O O O Hf O O Hf O Hf O O O Hf O O Hf Hf O O Ti O Ti Ti O Ti O O O O O O Ti Mo O O Ti O O O O Mo O O O", "tags": "11001100000011010001100001110101101101101100000100001011100001010101011112222112122221212122212121222122211211112112121221211112221211111111221211111111111111111111111111", "positions_angstrom": [[9.263, 5.18, 16.857], [3.486, 5.308, 10.732], [2.245, 6.961, 6.269], [9.739, 0.756, 5.482], [1.023, 1.242, 11.36], [7.299, 10.338, 10.36], [4.377, 3.445, 7.05], [8.325, 4.834, 6.831], [2.793, 5.748, 7.198], [3.972, 4.904, 6.418], [1.731, 2.239, 9.121], [9.006, 8.667, 5.81], [2.596, 9.79, 13.472], [7.18, 10.135, 13.108], [6.05, 4.673, 9.059], [7.863, 0.374, 11.795], [5.438, 9.182, 6.887], [8.047, 7.608, 6.607], [8.058, 1.578, 7.253], [2.399, 3.35, 11.748], [3.826, 7.908, 10.584], [2.16, 9.079, 8.02], [0.265, 2.458, 7.059], [9.608, 6.411, 8.842], [4.755, 3.789, 8.611], [6.624, 3.621, 10.174], [6.671, 4.744, 14.934], [0.429, 10.274, 11.498], [3.973, 8.956, 6.211], [9.288, 4.858, 12.856], [6.451, 1.424, 7.131], [7.631, 1.977, 11.901], [1.591, 0.899, 20.526], [10.213, 9.863, 7.69], [10.206, 5.04, 11.527], [0.04, 3.642, 10.722], [1.187, 9.284, 5.612], [5.678, 6.128, 9.643], [2.628, 4.971, 12.039], [9.506, 5.06, 7.944], [9.488, 6.017, 10.414], [0.323, 5.711, 16.859], [5.422, 9.258, 8.53], [1.712, 4.614, 7.669], [3.032, 2.526, 6.937], [6.487, 8.022, 6.48], [5.645, 2.652, 6.419], [4.109, 6.494, 9.89], [9.346, 2.083, 6.393], [3.34, 6.514, 8.51], [2.411, 8.58, 6.484], [6.914, 4.845, 7.678], [0.142, 0.372, 14.63], [8.411, 7.38, 8.216], [0.523, 9.471, 10.122], [9.39, 10.424, 11.916], [1.338, 2.649, 10.694], [0.404, 7.352, 8.613], [8.251, 6.157, 5.894], [1.647, 2.975, 7.691], [6.047, 0.08, 6.327], [4.649, 8.942, 11.467], [5.942, 1.275, 8.664], [6.499, 3.144, 11.73], [10.173, 9.781, 6.069], [5.888, 10.441, 9.549], [8.738, 3.546, 5.909], [4.77, 10.381, 10.72], [0.667, 8.96, 8.633], [5.228, 2.59, 12.625], [3.988, 9.191, 12.892], [2.561, 9.09, 14.884], [0.006, 0.807, 18.618], [1.571, 3.717, 22.733], [8.568, 3.711, 22.739], [-0.18, -0.424, 22.442], [-0.175, 6.301, 23.835], [3.276, 7.186, 20.165], [4.702, 9.18, 17.374], [6.822, 4.826, 22.454], [1.547, 9.939, 19.079], [6.822, -0.423, 22.448], [5.074, 5.157, 24.266], [-0.196, 2.297, 22.25], [3.321, 1.048, 23.834], [8.514, 6.134, 19.716], [1.57, -0.092, 24.252], [8.482, 8.613, 20.58], [5.068, 2.345, 24.219], [3.334, 5.72, 18.748], [1.58, 7.601, 24.198], [3.338, 7.55, 22.246], [-0.184, 1.049, 23.834], [8.358, 7.403, 13.399], [3.329, 6.303, 23.834], [4.514, 4.334, 16.724], [8.575, 7.598, 24.212], [0.952, 6.934, 16.02], [1.575, 5.161, 24.258], [1.563, 2.347, 24.2], [5.075, 8.962, 22.73], [8.625, -0.39, 18.754], [8.571, -0.097, 24.259], [3.324, -0.423, 22.44], [5.079, 7.599, 24.209], [6.871, 2.205, 20.113], [1.664, 4.639, 19.051], [5.074, 3.712, 22.742], [1.555, 8.651, 20.664], [3.354, 1.924, 20.193], [1.625, 3.371, 20.628], [5.103, 4.765, 18.698], [5.066, -0.098, 24.257], [5.168, 0.938, 20.503], [2.64, 8.195, 18.504], [6.819, 1.049, 23.841], [6.704, 0.762, 18.595], [8.57, 8.962, 22.732], [3.222, 3.61, 14.68], [8.578, 5.155, 24.263], [3.329, 2.298, 22.253], [7.014, 8.744, 18.398], [3.326, 4.825, 22.449], [-0.19, 7.333, 20.124], [8.582, 0.942, 20.276], [5.077, 3.451, 20.399], [3.167, 3.107, 18.51], [8.562, 2.346, 24.217], [6.817, 2.296, 22.256], [1.573, 8.966, 22.726], [0.342, 6.175, 18.454], [-0.179, 4.823, 22.448], [2.576, 8.014, 16.467], [1.333, 2.012, 16.475], [-0.178, 2.098, 20.188], [7.041, 3.738, 18.571], [8.547, 3.45, 20.608], [5.098, 8.754, 20.347], [4.7, 5.327, 14.872], [5.182, 6.17, 20.361], [-0.181, 7.548, 22.249], [6.827, 6.302, 23.841], [6.806, 7.369, 19.993], [6.828, 7.547, 22.251], [1.147, 5.649, 11.994], [4.009, 2.114, 13.983], [1.503, 4.57, 16.925], [8.692, 4.606, 18.621], [5.225, -0.314, 19.048], [1.563, 6.108, 20.547], [5.867, 7.963, 16.922], [1.325, 9.442, 12.552], [4.15, 1.69, 15.794], [6.098, 8.285, 11.806], [-0.248, 3.603, 18.805], [3.49, 5.539, 13.27], [3.44, 0.343, 18.84], [7.645, 5.429, 13.6], [6.874, 8.311, 13.546], [9.008, 0.184, 16.786], [5.879, 6.778, 13.791], [3.082, 3.001, 16.502], [4.337, 6.975, 16.021], [6.685, 8.628, 15.365], [1.344, 9.76, 16.944], [2.811, 0.899, 13.513], [0.244, 0.571, 16.294], [6.187, 6.434, 18.076], [6.719, 4.627, 12.356], [-0.264, 8.796, 18.794]]}, "run_times": ["melt and quench of 2 cells with the learned potential PET-MAD, 64 runs (170 atoms): 2,052 to 5,872 s each on 4 vCPUs (AMD EPYC, Intel Xeon).", "r²SCAN relaxation, 127 runs (170 atoms): 117 to 719 s each on 16 vCPUs (AMD EPYC, Intel Xeon).", "HSE06 single point, 4 runs (170 atoms): 478 to 1,026 s each on 16 vCPUs (AMD EPYC, Intel Xeon)."]}